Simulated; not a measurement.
{"formula": "MgAl3SiO6(BO3)", "space_group": "Pnma", "property": "lattice thermal conductivity", "of": {"temperature_K": 300}, "method": {"name": "the phonons' Boltzmann equation with three-phonon, four-phonon and isotope scattering, and wave-like tunnelling between branches, on forces from r²SCAN", "program": "The DFT code, phono3py 4.13 and FourPhonon 1.3, with our own scripts for the force constants", "known_error": "Our test against measurement left out runs that failed such a check."}, "notes": ["The crystal is taken as perfectly ordered, and any mixing of its elements on one kind of site, as in a solid solution, would usually lower the conductivity, and greatly if their masses differ widely.", "An element's sites are numbered in the order in which the structure lists them.", "Wavevectors q are in the reciprocal axes of the conventional cell.", "The remaining notes are on the crystal's structure and ground state.", "The gap in r²SCAN is typically 20 to 30% too narrow, by our tests."], "caution": "Some of these results are doubtful; see the notes after them.", "values": {"conductivity_W_per_m_K": null}, "structure": {"cell": {"a": 10.966, "b": 5.762, "c": 10.337}, "sites": [["Mg", "4c", 0.2186, 0.25, 0.0923], ["Al", "4a", 0, 0, 0], ["Al", "4b", 0, 0, 0.5], ["Al", "4c", 0.4476, 0.25, 0.2262], ["Si", "4c", 0.2632, 0.25, 0.4338], ["B", "4c", 0.4992, 0.25, 0.7511], ["O", "4c", 0.0031, 0.25, 0.8789], ["O", "4c", 0.0224, 0.25, 0.1187], ["O", "4c", 0.1197, 0.25, 0.4746], ["O", "4c", 0.2877, 0.25, 0.2752], ["O", "4c", 0.3995, 0.25, 0.047], ["O", "8d", 0.0015, 0.5452, 0.3193], ["O", "8d", 0.1709, 0.5222, 0.9925]], "relaxed_in": "r²SCAN", "starting_structure": "a calculated one from the Materials Project"}, "ground_state": {"method": "r²SCAN", "program": "dft", "energy_above_hull_meV_per_atom": 0, "magnetic_order": "none"}, "notes_on_the_results": {"notes": ["The conductivity isn't settled, since the mesh of phonons is too coarse for it.", "The solution itself came to 11.9 W/(m K), as a mean over directions. That and the figures below may be far off, and count as no values. The force constants were fitted to the forces in 36 randomly displaced supercells, with Born charges found by perturbation theory with r²SCAN.", "By direction, the solution came to 8.05 W/(m K) along a, 15.1 along b and 12.5 along c.", "The heat capacity is 2.32 MJ/(m³ K). In displacements as large as classical thermal motion's, the cubic forces are 12% of the harmonic ones. The strongest bonds set that figure, which says little of a loosely held atom. Over all the modes, most of which carry little heat, the phonons' widths are on average 0.9% of their frequencies. Four-phonon collisions make 4% of the scattering of those that carry the heat.", "Half of the heat is carried by phonons below 93 cm⁻¹, and nine tenths below 223, in a spectrum that reaches 1473 and whose widest gap runs from 1063 to 1312. Half is carried by free paths of over 67 nm, in modes that hold 0.63% of the heat capacity. Half is carried by phonons that are faster than 4.8 km/s, and half by those that live longer than 11 ps. These medians follow whichever modes still carry the heat, so more scattering can raise them.", "By frequency, 53% of the heat is carried below 100 cm⁻¹, and from there, in steps of 50 cm⁻¹, the shares are 27, 8, 3, 2 and 2%, with 5% above 350. By branch, counted from the lowest at each wavevector, the first 6 carry 25, 29, 7, 10, 2 and 2%, and the other 174 together 25%.", "These are the 8 modes with the largest shares of the heat on this mesh of 63 wavevectors, each with its number of equivalent wavevectors, its frequency, speed and lifetime, and their joint share: branch 2 at q = (0, 0, 1/3), ×2, 68 cm⁻¹, 6.1 km/s, 38 ps, 5.7%; branch 2 at q = (0, 1/7, 0), ×2, 53 cm⁻¹, 6.3 km/s, 49 ps, 5.0%; branch 3 at q = (0, 1/7, 0), ×2, 81 cm⁻¹, 9.0 km/s, 20 ps, 4.1%; branch 7 at q = (0, 1/7, 1/3), ×4, 142 cm⁻¹, 8.8 km/s, 8.4 ps, 3.9%; branch 1 at q = (1/3, 1/7, 0), ×4, 68 cm⁻¹, 5.3 km/s, 24 ps, 3.8%; branch 4 at q = (0, 0, 1/3), ×2, 115 cm⁻¹, 9.2 km/s, 11 ps, 3.7%; branch 2 at q = (0, 1/7, 1/3), ×4, 76 cm⁻¹, 5.2 km/s, 22 ps, 3.6%; branch 1 at q = (1/3, 0, 1/3), ×4, 84 cm⁻¹, 5.5 km/s, 18 ps, 3.5%. The modes nearest Γ also stand for the longer waves that the mesh misses, so their shares, and those of the lowest frequencies, depend on the mesh.", "It would be 4% higher without four-phonon scattering, 2% higher with one isotope of each element, and the same by relaxation times. Tunnelling between modes gives 7% of it, or 0.77 W/(m K), which is left out of the shares of the heat above. Our own correction for the longest sound waves, which phono3py's mesh samples poorly, gives 21% of the conductivity. In grains of 100 nm, whose walls scatter every phonon, it is 6.94 W/(m K), or 59% as much. That includes 0.78 W/(m K) of tunnelling, which was calculated again with the walls' scattering added to the modes' widths. Of the heat in those grains, tunnelling aside, half is carried below 114 cm⁻¹ and nine tenths below 323, and the lowest three branches carry 46%. With tunnelling, the conductivity within such a grain is 4.94 W/(m K) along a, 9.07 along b and 6.80 along c. Tunnelling isn't calculated again for the mean values without four-phonon scattering and with one isotope of each element, but is held at 0.77 W/(m K).", "By the fitted force constants, the lowest optical mode at Γ is 110 cm⁻¹, moving the atoms mostly along a, with 52% of its kinetic energy on O (15% on O7), 29% on Al (16% on Al2 and 13% on Al1) and 11% on Si; and the lowest mode of the waves that double the cell, at q = (1/2, 0, 0), is 67 cm⁻¹, moving the atoms mostly along c, with 52% of its kinetic energy on O (12% on O6 and 12% on O7) and 27% on Al. A mode can be low because its atoms are heavy, so these shares needn't show which atom is held most loosely.", "A separate calculation of its harmonic spectrum, by frozen waves, found no imaginary mode at its own wavevectors."]}, "run_times": {"this_property": ["Drawing of randomly displaced supercells: 4 s on 4 vCPUs (AMD EPYC).", "r²SCAN single point, 40 runs: from 5 s (180 atoms, 1 k-point) to 1.7 min (300 atoms, 4 k-points) on 16 vCPUs, summing to 23 min.", "r²SCAN DFPT permittivity and Born charges with their ground state (60 atoms, 16 k-points, further k-points of its own for the field's response): 77 s on 16 vCPUs (Intel Xeon).", "phono3py and FourPhonon, phonon Boltzmann transport with three-phonon scattering and randomly sampled four-phonon processes, after a fit of force constants to given forces (60 atoms, 63 three-phonon q-points): 13 min on 16 vCPUs (AMD EPYC).", "Together these used 9.9 vCPU-hours."]}}